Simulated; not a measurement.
{"formula": "SiC", "space_group": "F-43m", "property": "point defect", "of": {"defect": "Sn on Si's site"}, "method": {"name": "DD-RSH-CAM supercell at one k-point, with the atoms relaxed from where r²SCAN left them after a search in PBEsol, and corrected for its size, with r²SCAN's changes of energy in a larger supercell of 144 atoms", "program": "VASP 6.6.1, with our DFT code for the band gap and the permittivities, and pydefect 0.10.1 for the correction", "known_error": "This sort of defect wasn't checked systematically, but donors' levels deeper than 0.1 eV were 0.4 eV from measured ones on average, and anion vacancies' 0.2 eV; those tests had no larger supercell and no relaxation in the hybrid. This method failed a later check on impurities of many sorts, though it would have passed without the cases in Ge. It missed 6 of 24 measured levels, and we allowed at most a fifth. With each missed one put at a band edge, it was off by 19% of the gap on average, and a guess of mid-gap by 28%. That leaves out 82 more, which it hadn't settled or hadn't been run for. Of the 17 in hosts other than Ge it missed 3, and was off by 14%, against that guess's 25%."}, "notes": ["VASP then relaxed the perfect cell and one of the defect's structures in DD-RSH-CAM, on the same lattice. The perfect cell's atoms hardly moved. The valence-band top is the perfect cell's highest level, moved by r²SCAN's step from its k-point to the true top, and the gap of 2.5 eV is DD-RSH-CAM's by our DFT code. DD-RSH-CAM's share of exact exchange falls from 100% at short range to 15% at long range, which is the inverse of the crystal's electronic permittivity, and is half way between at 0.3 Å.", "An electron that might trap itself beside it wasn't sought. Only the nearest neighbours are listed, so longer bonds may be left out.", "The remaining notes are on the crystal's structure and ground state.", "The gap in r²SCAN is typically 20 to 30% too narrow, by our tests."], "values": {"host_band_gap_eV": 2.46, "stable_charges": [0], "transition_levels": []}, "structure": {"cell": {"a": 4.356}, "sites": [["Si", "4a", 0, 0, 0], ["C", "4c", 0.25, 0.25, 0.25]], "relaxed_in": "r²SCAN", "starting_structure": "a measured one from the Crystallography Open Database"}, "ground_state": {"method": "r²SCAN", "program": "our DFT code", "energy_above_hull_meV_per_atom": 0, "magnetic_order": "none"}, "notes_on_the_results": {"notes": ["Charges from +2 to −2 were calculated, in a supercell of 72 atoms whose images lie 9.7 Å apart. There, at one mean-value k-point, away from Γ, VASP relaxed 14 defect structures with PBEsol, and then, with r²SCAN, the best at each charge that the defect held. A relaxation stops, often at its first step in the second functional, once it is predicted to gain under 4 meV more in the first or 8 meV in the second, and that gain is counted. One that runs out of steps may have up to 50 meV left. The size correction (after Kumagai and Oba) uses a static permittivity of 9.8.", "With r²SCAN, VASP also relaxed the states that are stable or nearly so in a larger supercell, of 144 atoms whose images lie 12.7 Å apart, and corrected them likewise. That changed their energies by −0.02 eV at 0. DD-RSH-CAM wasn't run in that cell, and its energies at those charges are given the same changes.", "The defect is neutral at every Fermi level, with no level found in the gap. No positive state was found to be stable in the gap. No negative state was found to be stable in the gap.", "Counting from the valence-band top, the study from r²SCAN's energies, in HSE06's gap of 2.2 eV, has no level in the gap.", "At a charge of 0, it has 4 C at 2.08 Å, where Si had 4 C at 1.89 Å.", "The defect's own relaxation in DD-RSH-CAM gained 0.00 eV at 0.", "The functionals r²SCAN, HSE06 and DD-RSH-CAM agree that this defect stays neutral, with no donor or acceptor level. These results aren't independent: each hybrid starts from r²SCAN's structures and spins and tries no other charge, and r²SCAN takes HSE06's band edges.", "Across a series of dopants on Si's site in this crystal, r²SCAN, HSE06 and DD-RSH-CAM mostly agree on the trend of the levels that all three give as values. Among 16 dopants, 63 pairs of those levels have the same charges and lie at least 5% of the gap apart in some functional, and all three put 58 of these pairs in the same order. That leaves out any level that one of them doesn't settle, on which they may agree less. On whether a dopant can turn positive, negative, both or neither anywhere in the gap, they agree for 14 of the 20 whose stable charges all three give."]}, "run_times": {"this_property": ["Our DFT code, r²SCAN DFPT permittivity and Born charges with their ground state (2 atoms, 432 k-points, further k-points of its own for the field's response): 5 s on 4 vCPUs (Intel Xeon Platinum 8488C).", "Our DFT code, RPA@r²SCAN dielectric matrix at one q-point with its ground state (2 atoms, 16 k-points, 186 empty bands, 150 eV screening cutoff): 2 s on 4 vCPUs (Intel Xeon).", "Our DFT code, DD-RSH-CAM single point (2 atoms, 432 k-points): 3 s on 16 vCPUs (AMD EPYC).", "Our DFT code, DD-RSH-CAM's screened stand-in single point with band energies (2 atoms, 432 k-points, bands at 1 k-point): 5 s on 16 vCPUs (AMD EPYC).", "Our DFT code, r²SCAN single point (2 atoms, 432 k-points): 3 s on 4 vCPUs (AMD EPYC).", "Our DFT code, HSE06 single point with band energies (2 atoms, 432 k-points, bands at 1 k-point): 4 s on 16 vCPUs (AMD EPYC).", "Our DFT code, r²SCAN single point with band energies (2 atoms, 10×10×10 k-mesh, bands at 4 k-points): 3 s on 4 vCPUs (AMD EPYC).", "Our DFT code, r²SCAN DFPT Γ-point phonons, permittivity and Born charges with their ground state (2 atoms, 432 k-points, further k-points of its own for the field's response): 5 s on 4 vCPUs (AMD EPYC).", "pydefect, finite-size charge corrections, 11 runs: 2 to 3 s each on 4 vCPUs (AMD EPYC), summing to 28 s.", "Its runs, timed or not, include those on the perfect crystal, and the semilocal search for the defect's structures."]}}